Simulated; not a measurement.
{"formula": "La3MgO", "space_group": "Cmmm", "property": "plasma frequency and Fermi velocity", "method": {"name": "r²SCAN+rVV10", "program": "The DFT code and BoltzTraP2 26.3.1", "known_error": "In our tests on 28 metals, its plasma frequencies missed the measured ones by 13% in the median and were mostly too high, most of all in the magnets Fe and FeSn, at 1.7 and 2.6 times the measured."}, "notes": ["BoltzTraP2 interpolated the bands from 930 irreducible k-points. The sums over the Fermi surface are at 300 K, without spin–orbit coupling. The plasma frequency is Drude's, unscreened. All electrons are taken to have one mean free path λ, which isn't calculated. Correlations that make electrons heavier are left out."], "structure": {"cell": {"a": 7.272, "b": 14.536, "c": 5.1}, "sites": [["La", "4e", 0.25, 0.25, 0], ["La", "4g", 0.2409, 0, 0], ["La", "4j", 0, 0.128, 0.5], ["Mg", "4j", 0, 0.3794, 0.5], ["O", "4i", 0, 0.1306, 0]], "relaxed_in": "r²SCAN+rVV10", "starting_structure": "a calculated one from the Alexandria database"}, "values": {"plasma_frequency_eV": 2.9, "rms_fermi_velocity_1e5_m_per_s": 3.36, "resistivity_times_mean_free_path_1e-16_ohm_m2": 20.7, "lowest_plasma_frequency_eV": 2.56, "highest_plasma_frequency_eV": 3.13, "resistivity_times_mean_free_path_along_best_axis_1e-16_ohm_m2": 18.6, "resistivity_times_mean_free_path_along_worst_axis_1e-16_ohm_m2": 24.5}, "ground_state": {"method": "r²SCAN+rVV10", "program": "dft", "energy_above_hull_meV_per_atom": 52, "magnetic_order": "none"}, "notes_on_the_results": {"notes": ["The plasma frequency is 3.13 eV along c, 2.98 along b and 2.56 along a, with a root mean square of 2.90. On their own k-mesh, these sums have 0.77 states per eV and atom at the Fermi level.", "The resistivity times λ is 18.6 × 10⁻¹⁶ Ω m² along c, 19.8 along b and 24.5 along a, with a harmonic mean of 20.7.", "The remaining notes are on the crystal's structure and ground state.", "The crystal lies 52 meV per atom above another structure of this formula, one from Alexandria in space group Pm-3m."]}, "run_times": {"this_property": ["r²SCAN+rVV10 single point with band energies, 7 runs (10 atoms, 160 k-points): from 14 s (bands at 56 k-points) to 45 s (bands at 930 k-points) on 16 vCPUs (AMD EPYC), summing to 3.1 min.", "BoltzTraP2, band interpolation and Boltzmann transport, 4 runs (10 atoms, 9 bands): from 4 s (56 irreducible k-points) to 8 s (930 irreducible k-points) on 4 vCPUs (AMD EPYC), summing to 20 s.", "Together these used 52 vCPU-minutes."]}}